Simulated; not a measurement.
{"formula": "Ba5B4O10F2", "space_group": "C2/c", "property": "dielectric response", "method": {"name": "r²SCAN perturbation theory, at 0 K", "program": "dft", "known_error": "In our tests against measurements, in r²SCAN, electronic permittivities of main-group and closed-shell compounds were typically 4% too high (65 crystals), and static ones under 20 were 4% off (85, mostly measured at room temperature)."}, "notes": ["The indices and the reflectance, at normal incidence, hold well below the gap and above the vibrations, and the polarisability is by Clausius and Mossotti's relation. A single permittivity is a mean over directions, and the single index and the reflectance follow from the mean electronic permittivity. The principal indices are listed lowest first, and the birefringence is their spread.", "Tensors have x along a and y in the plane of a and b, and a Born tensor is that of the atom at its site's listed position, with a row for each direction of the field. An element's sites are numbered in the structure's order.", "The listed frequencies are harmonic, at Γ and transverse, with each degenerate set given once. Stability away from Γ wasn't calculated.", "The remaining notes are on the crystal's structure and ground state.", "The gap in r²SCAN is typically 20 to 30% too narrow, by our tests."], "values": {"static_permittivity": 12.4, "electronic_permittivity": 2.93, "ionic_permittivity": 9.49, "refractive_index": 1.71, "principal_refractive_indices": [1.697, 1.714, 1.721], "birefringence": 0.023, "reflectance_below_the_gap": 0.069, "electronic_polarisability_Å3_per_formula_unit": 29.5, "static_permittivity_tensor": [[14.0, 0, -2.0], [0, 9.76, 0], [-2.0, 0, 13.5]], "electronic_permittivity_tensor": [[2.93, 0, 0.02], [0, 2.96, 0], [0.02, 0, 2.89]], "born_charges_e": [{"site": "Ba1", "mean": 2.65, "tensor": [[2.67, 0, -0.01], [0, 2.58, 0], [-0.05, 0, 2.69]]}, {"site": "Ba2", "mean": 2.72, "tensor": [[2.59, 0.15, 0.12], [0.22, 2.84, 0.01], [0.12, -0.03, 2.73]]}, {"site": "Ba3", "mean": 2.66, "tensor": [[2.67, 0.02, 0.09], [0.01, 2.72, -0.11], [0.11, -0.11, 2.6]]}, {"site": "B1", "mean": 1.96, "tensor": [[2.29, 0.25, 0.69], [0.29, 2.53, -0.49], [0.61, -0.65, 1.07]]}, {"site": "B2", "mean": 1.97, "tensor": [[1.53, 1.0, -0.68], [0.95, 2.21, 0.42], [-0.55, 0.57, 2.18]]}, {"site": "O1", "mean": -1.86, "tensor": [[-2.2, 0.25, -0.44], [0.24, -1.76, 0.1], [-0.43, 0.14, -1.61]]}, {"site": "O2", "mean": -1.86, "tensor": [[-1.59, 0.02, 0.01], [0.08, -2.4, -0.35], [0.04, -0.36, -1.6]]}, {"site": "O3", "mean": -1.79, "tensor": [[-2.04, -0.69, 0.31], [-0.63, -1.78, 0.24], [0.27, 0.21, -1.56]]}, {"site": "O4", "mean": -1.89, "tensor": [[-1.75, -0.04, 0.05], [-0.1, -1.9, -0.32], [-0.01, -0.38, -2.02]]}, {"site": "O5", "mean": -1.85, "tensor": [[-1.64, 0.51, -0.11], [0.45, -2.25, 0.24], [-0.15, 0.28, -1.65]]}, {"site": "F", "mean": -1.4, "tensor": [[-1.21, -0.2, -0.01], [-0.2, -1.49, 0.01], [0, -0.03, -1.49]]}], "infrared_active_frequencies_cm-1": [56, 57, 62, 71, 74, 87, 87, 94, 101, 102, 116, 122, 125, 126, 129, 143, 146, 151, 160, 168, 169, 180, 182, 194, 194, 205, 205, 218, 230, 242, 247, 257, 258, 290, 295, 303, 415, 420, 547, 549, 573, 573, 595, 599, 723, 727, 752, 753, 825, 831, 962, 962, 1094, 1102, 1234, 1245, 1343, 1353, 1387, 1391], "permittivity_that_each_adds": [1.35, 0.01, 0.64, 0.09, 0.51, 0.33, 0.03, 0.0, 0.08, 0.01, 0.18, 0.01, 0.13, 1.08, 0.61, 0.22, 0.88, 0.15, 0.01, 0.03, 1.05, 0.2, 0.03, 0.43, 0.13, 0.18, 0.05, 0.2, 0.01, 0.19, 0.13, 0.0, 0.04, 0.06, 0.0, 0.02, 0.0, 0.0, 0.0, 0.01, 0.02, 0.0, 0.02, 0.01, 0.01, 0.01, 0.0, 0.0, 0.01, 0.0, 0.0, 0.0, 0.12, 0.04, 0.03, 0.0, 0.03, 0.08, 0.02, 0.01], "other_optical_frequencies_cm-1": [47, 55, 66, 73, 73, 76, 79, 83, 91, 94, 100, 107, 109, 112, 123, 125, 125, 129, 137, 140, 161, 164, 166, 174, 177, 183, 192, 200, 204, 206, 207, 217, 222, 241, 244, 256, 270, 278, 296, 418, 420, 538, 540, 572, 578, 600, 604, 735, 737, 759, 759, 826, 828, 963, 965, 1105, 1130, 1230, 1232, 1331, 1344, 1371, 1398], "highest_polar_longitudinal_frequency_cm-1": 1430}, "structure": {"cell": {"a": 20.719, "b": 7.129, "c": 8.594, "beta": 95.05}, "sites": [["Ba", "4e", 0, 0.0537, 0.25], ["Ba", "8f", 0.0851, 0.3838, 0.607], ["Ba", "8f", 0.1998, 0.1127, 0.3065], ["B", "8f", 0.0943, 0.1828, 0.994], ["B", "8f", 0.1882, 0.3685, 0.9155], ["O", "8f", 0.0417, 0.2681, 0.9186], ["O", "8f", 0.0958, -0.0008, 0.54], ["O", "8f", 0.1503, 0.2983, 0.0346], ["O", "8f", 0.187, 0.2637, 0.7833], ["O", "8f", 0.2204, 0.469, 0.4414], ["F", "8f", 0.0805, 0.3235, 0.3033]], "relaxed_in": "r²SCAN", "starting_structure": "a measured one from the Crystallography Open Database"}, "ground_state": {"method": "r²SCAN", "program": "dft", "energy_above_hull_meV_per_atom": 0, "magnetic_order": "none"}, "notes_on_the_results": {"notes": ["Of the 9.49 that the ions add to the mean permittivity, 1.35 comes from the vibration at 56 cm⁻¹ (kinetic energy 73% Ba and 18% O), 1.08 from that at 126 cm⁻¹ (45% O, 31% Ba and 18% F) and 1.05 from that at 169 cm⁻¹ (67% O, 19% Ba and 12% B). The polar vibrations' mean frequency, weighted by what each adds and taken over inverse squares, is 96 cm⁻¹.", "The lowest optical vibration's kinetic energy is 70% Ba and 20% O, and the highest one's 73% B and 27% O.", "The structure's symmetry forbids piezoelectricity."]}, "run_times": {"this_property": ["r²SCAN DFPT Γ-point phonons, permittivity and Born charges with their ground state (42 atoms, 16 k-points, further k-points of its own for the field's response): 87 s on 16 vCPUs (AMD EPYC)."]}}